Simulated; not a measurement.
{"formula": "Ca2ZnP2", "space_group": "Cmc2_1", "property": "band gap", "method": {"name": "HSE06, without phonons or spin–orbit coupling, but for the values that name the coupling", "program": "dft", "known_error": "In our tests on 150 semiconductors to which it gave 1 to 4 eV, HSE06 missed the measured gap by 0.3 eV on average, and was up to about 1 eV too narrow in ionic ones."}, "notes": ["HSE06's band edges were sought on its k-mesh, at points where the ground state's bands lie at or near their edges, and where its own levels pointed to a narrower gap. So a place that symmetry doesn't fix is usually taken from those bands, and is only rough.", "Coordinates of k are in the reciprocal axes of the conventional cell."], "structure": {"cell": {"a": 4.064, "b": 15.467, "c": 6.993}, "sites": [["Ca", "4a", 0, 0.0326, 0], ["Ca", "4a", 0, 0.2041, 0.333], ["Zn", "4a", 0, 0.4054, 0.1513], ["P", "4a", 0, 0.1695, 0.7367], ["P", "4a", 0, 0.4379, 0.7944]], "relaxed_in": "r²SCAN", "starting_structure": "a calculated one, made by putting other elements into a structure from the Materials Project or the Crystallography Open Database and relaxing it with the learned potential PET-OMat"}, "values": {"band_gap_eV": 1.71, "gap_type": "indirect", "valence_top_at": "Γ", "conduction_bottom_at": "zone-boundary point k = (0, 1, 0)", "least_direct_gap_eV": 2.0, "least_direct_gap_at": "near k = (0, 0.5, 0)", "band_gap_with_spin_orbit_eV": 1.71}, "ground_state": {"method": "r²SCAN", "program": "dft", "energy_above_hull_meV_per_atom": 0, "band_gap_eV": 1.3, "magnetic_order": "none"}, "notes_on_the_results": {"notes": ["Spin–orbit coupling doesn't change the gap in r²SCAN on this structure, and so is taken not to change HSE06's."]}, "run_times": {"this_property": ["HSE06 single point with band energies (10 atoms, 80 k-points, bands at 2 k-points): 38 s on 16 vCPUs (AMD EPYC).", "r²SCAN+SOC single point with band energies (10 atoms, 48 k-points, with a search for the band edges over many further k-points): 22 s on 16 vCPUs (AMD EPYC).", "Together these used 16 vCPU-minutes.", "Of these, the runs added for a study of the band edges with spin–orbit coupling (methods run: r²SCAN+SOC) used 5.9 vCPU-minutes.", "A calculation may also rest on runs that weren't added for it."]}}